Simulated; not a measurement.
{"formula": "Y2PS", "space_group": "R-3m", "property": "phonon-limited electrical resistivity", "method": {"name": "Harmonic phonons and their coupling to the electrons by linear response in r²SCAN, without spin–orbit coupling, and then the Boltzmann equation, whose result our own script scales to the converged plasma energy", "program": "dft", "known_error": "In our tests it gave 0.35 to 1.6 times the measured resistivities of 37 compounds, and typically 0.85 times."}, "notes": ["The mesh of phonons stands for a supercell 11 Å wide. The electrons' smearing of 0.4 eV, with which the phonons were calculated, can hide a weak charge-density wave. For the sums over the Fermi surface, the phonons and their coupling were interpolated onto a much denser mesh.", "The resistivity that is given without an axis is the inverse of the conductivity's mean over directions, the mean free path is a mean too, and the plasma energy a root mean square.", "The wire is a square one along the best of three directions at right angles, whose walls scatter every electron diffusely. Wires in other directions may differ: in our two tests on cubic metals, they gave up to 7% more in NiAl, and about twice as much in ReO₃.", "In our tests on 20 superconductors, λ in r²SCAN was typically 1.5 times the value inferred from experiment."], "caution": "Some of these results are doubtful; see the notes after them.", "structure": {"cell": {"a": 3.965, "c": 19.459}, "sites": [["Y", "6c", 0, 0, 0.253], ["P", "3a", 0, 0, 0], ["S", "3b", 0, 0, 0.5]], "relaxed_in": "r²SCAN", "starting_structure": "a calculated one from the Materials Project"}, "values": {"resistivity_300K_microohm_cm": 15, "resistivity_by_axis_300K_microohm_cm": {"a": 14, "c": 16}, "resistivity_rise_300K_percent_per_K": 0.38, "resistivity_77K_microohm_cm": 1.9, "resistivity_of_8nm_wire_along_best_of_three_axes_300K_microohm_cm": 35, "current_weighted_mean_free_path_300K_nm": 11, "drude_lifetime_300K_fs": 12, "electronic_thermal_conductivity_by_wiedemann_franz_300K_W_per_m_K": 49, "plasma_energy_eV": 5.2, "plasma_energy_by_axis_eV": {"a": 5.3, "c": 4.9}, "root_mean_square_fermi_speed_1e6_m_per_s": 0.85, "states_of_both_spins_at_fermi_level_per_eV_per_atom": 0.31, "electron_phonon_coupling_lambda": 0.29, "transport_electron_phonon_coupling": 0.36, "phonon_energy_below_which_half_of_the_transport_coupling_lies_meV": 19, "phonon_energy_below_which_half_of_the_resistivity_at_77K_lies_meV": 18}, "ground_state": {"method": "r²SCAN", "program": "dft", "energy_above_hull_meV_per_atom": 0, "magnetic_order": "none"}, "notes_on_the_results": {"notes": ["In μΩ cm, the resistivity is 1207 times the transport coupling, λ_tr, over the square of the plasma energy in eV, times 0.93 for how fully 300 K excites the phonons, and times 0.98 for the rest: the current favours the states that scatter least, and the bands change within kT of the Fermi level. The rise with temperature and the value at 77 K are by Ziman's formula, which at 77 K lay 10 to 80% above the full Boltzmann equation in our tests.", "The mean free path isn't scaled to the converged plasma energy, and its convergence with the mesh for the Fermi surface wasn't checked. With an eighth of the points on the mesh for the Fermi surface, the resistivity comes out 2% lower, and the wire's differs by 1%. The full mesh's density of states is within 3% of the converged one. The phonons' own mesh wasn't refined. At q = (0, 0, 1.5) and q = (0.5, 0, 0.5) in the reciprocal axes of the cell that is given, where a distortion would double the primitive cell, the phonons are merely interpolated, so an instability there could be missed."]}, "run_times": {"this_property": ["r²SCAN single point (4 atoms, 108 k-points): 3 s on 4 vCPUs (AMD EPYC 9R45).", "r²SCAN relaxation, 2 runs (4 atoms, 4 steps): 8 s (500 k-points) and 16 s (2,704 k-points) on 4 vCPUs (Intel Xeon 6975P-C).", "r²SCAN DFPT electron–phonon coupling with its ground state, Boltzmann resistivity and Eliashberg equations (4 atoms, 432 k-points, 16-point q-mesh, 8,192-point fine k- and q-mesh): 17 min on 16 vCPUs (Intel Xeon).", "Together these used 4.6 vCPU-hours."]}}